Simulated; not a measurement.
{"formula": "Zr4AuZn5", "space_group": "C2/m", "property": "Bader charges", "method": {"name": "r²SCAN, with Bader's analysis of the density", "program": "our DFT code", "known_error": "In our tests on over 100 crystals, our DFT code's and VASP's mean charges of an element differed by 0.01 e in the median, and by about 0.3 e at most, in perchlorates, where our DFT code's match a calculation with all the electrons."}, "notes": ["Sites are numbered by element in the order of the structure's list, and are given only where an element's atoms differ by 0.05 e or more.", "A Bader charge is not an oxidation state: in a salt it's usually smaller, and in an alloy it also counts how the atoms share the space.", "Our own script averages the atoms' charges, and gives any maximum of the density on a bond between two like atoms of a non-metal or metalloid to those atoms.", "Electrons between the atoms, as in an electride, count as an atom's unless the density has a maximum there.", "The values leave out spin–orbit coupling."], "structure": {"cell": {"a": 15.123, "b": 4.211, "c": 5.657, "beta": 96.83}, "sites": [["Zr", "4i", 0.1847, 0, 0.3617], ["Zr", "4i", 0.3886, 0, 0.2379], ["Au", "2a", 0, 0, 0], ["Zn", "2c", 0, 0, 0.5], ["Zn", "4i", 0.2377, 0, 0.8713], ["Zn", "4i", 0.4262, 0, 0.7519]], "relaxed_in": "r²SCAN", "starting_structure": "a calculated one from the Alexandria database"}, "values": {"mean_charges_e": {"Zr": 1.23, "Au": -1.26, "Zn": -0.74}, "charges_of_unlike_sites_e": {"Zr1": 1.14, "Zr2": 1.33, "Zn1": -0.54, "Zn2": -1.01, "Zn3": -0.56}, "mean_basin_volumes_Å3": {"Zr": 16.4, "Au": 24.2, "Zn": 17.8}}, "ground_state": {"method": "r²SCAN", "program": "our DFT code", "energy_above_hull_meV_per_atom": 76, "magnetic_order": "none"}, "run_times": {"this_property": ["Our DFT code, r²SCAN single point with Bader charges (10 atoms, 576 k-points): 24 s on 16 vCPUs (AMD EPYC)."]}}